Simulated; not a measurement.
{"formula": "Sr6ZnRu2O12", "space_group": "C2/m", "property": "band gap and magnetic moments under pressure", "method": {"name": "r²SCAN, from cells of slightly less and more volume with the shape and atoms relaxed, at 0 K", "program": "dft", "known_error": "In our tests of r²SCAN on nine mostly stiff crystals without moments, the gap's dE/d ln V was on average 1.0 eV from the measured one and its dE/dP 7 meV per GPa, though a soft crystal's error per GPa can be many times that, and those tests say nothing of a magnet's slopes."}, "notes": ["The remaining notes are on the crystal's structure and ground state.", "r²SCAN can choose the wrong magnetic order, or give one to a crystal that really has none."], "caution": "Some of these results are doubtful; see the notes after them.", "structure": {"cell": {"a": 16.658, "b": 5.558, "c": 6.867, "beta": 113.82}, "sites": [["Sr", "4i", 0.1126, 0, 0.7093], ["Sr", "4i", 0.2079, 0, 0.2901], ["Sr", "4i", 0.4516, 0, 0.7136], ["Zn", "2a", 0, 0, 0], ["Ru", "4i", 0.3331, 0, 0.0012], ["O", "4e", 0.25, 0.25, 0], ["O", "4i", 0.0559, 0, 0.3294], ["O", "4i", 0.2799, 0, 0.6825], ["O", "4i", 0.385, 0, 0.3173], ["O", "8j", 0.0872, 0.2609, 0]], "relaxed_in": "r²SCAN", "starting_structure": "a calculated one from the Materials Project"}, "values": {"gap_slope_with_pressure_meV_per_GPa": null, "gap_slope_with_log_volume_eV": null, "least_direct_gap_slope_with_log_volume_eV": null, "log_moment_slope_with_log_volume": 0.36, "hydrostatic_bulk_modulus_GPa": 123}, "ground_state": {"method": "r²SCAN", "program": "dft", "energy_above_hull_meV_per_atom": 0, "band_gap_eV": 1.48, "magnetic_order": "antiferromagnetic"}, "notes_on_the_results": {"notes": ["With 2% less and more volume (steps of 0.02 in ln V), and the shape and atoms relaxed, in the same magnetic order, the pressure changes by +2.59 and −2.34 GPa, which is a bulk modulus of 123 GPa. Each 1% of volume changes a by 0.38%, b by 0.37% and c by 0.27%, and the angles too.", "The r²SCAN gap changes by −49 meV when squeezed and by +31 meV when stretched. Those make no single slope, as the bottom of the conduction bands moves to another k-point when squeezed. The squeezed side alone gives a dE/d ln V of 2.46 eV and the stretched side 1.54, and neither counts as a result.", "The least direct gap is given no slope, since the cell folds the bands of a smaller one.", "The integral of the spin density's size, which is 0.26 μB per atom, changes by −0.74% when squeezed and by +0.69% when stretched, so d ln m/d ln V is 0.36.", "The remaining notes are on the crystal's structure and ground state.", "Without a U, the gap in r²SCAN of a compound with moments on an open d shell can be several times too narrow.", "The ground state leaves out spin–orbit coupling, which is strong on Ru, and can change or remove the moments, and with them the order and any gap."]}, "run_times": {"this_property": ["r²SCAN relaxation in a fixed cell, 7 runs (21 atoms, 144 k-points, spin-polarised): from 41 s (2 steps) to 87 s (5 steps) on 16 vCPUs (AMD EPYC), summing to 7.6 min.", "r²SCAN single point with band energies, 3 runs (21 atoms, 144 k-points, spin-polarised): from 33 s (bands at 28 k-points) to 37 s (bands at 27 k-points) on 16 vCPUs (AMD EPYC), summing to 1.7 min.", "Together these used 2.5 vCPU-hours."]}}